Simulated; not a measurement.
{"formula": "Ti6InBi", "space_group": "Amm2", "property": "magnetic ground state among collinear orders", "method": {"name": "r²SCAN", "program": "dft", "known_error": "On metals with no moment on V to Ni or in an f shell in our tests, it told rightly whether a magnet has a net moment or is an antiferromagnet in 4 of 7, gave moments to 7 of 18 that have no magnetic order, and made weak magnets' moments several times too large. Its competing phases and elements may have used any of our builds. Put on one zero, their energies agreed within 0.13 meV per atom in nine of ten, but about one magnetic run in fifty ended in another state."}, "notes": ["The moments are spins alone, and a site's is that within a sphere whose radius is about 0.4 of its atom's shortest bond.", "A label such as Ti1 counts that element's sites, in the structure's order.", "The values with spin–orbit coupling rest on a further run, with no atom moved and the spins started along c. All the others leave it out.", "r²SCAN can give a metal moments that are too large, or that the real one lacks, and can choose the wrong order."], "caution": "Some of these results are doubtful; see the notes after them.", "structure": {"cell": {"a": 4.773, "b": 6.231, "c": 9.963}, "sites": [["Ti", "2a", 0, 0, 0], ["Ti", "2b", 0.5, 0, 0.2654], ["Ti", "4d", 0, 0.2572, 0.2222], ["Ti", "4e", 0.5, 0.2624, 0.0423], ["In", "2a", 0, 0, 0.4633], ["Bi", "2b", 0.5, 0, 0.8012]], "relaxed_in": "r²SCAN", "starting_structure": "a calculated one from the Alexandria database"}, "values": {"magnetic_order": "antiferromagnetic", "kind_of_order_is_decided_in_this_method": true, "net_moment_μB_per_formula_unit": 0.0, "site_moments_μB": {"Ti1": [1.04, -1.04], "Ti2": [1.01, -1.01], "Ti3": [0.03, -0.03]}, "with_spin_orbit": {"sizes_of_spin_moments_μB": {"Ti": {"from": 0.0, "to": 1.04}}}, "without_it_on_the_same_k_points": {"sizes_of_spin_moments_μB": {"Ti": {"from": 0.0, "to": 1.04}}}, "list_of_orders": [{"order": "the ground state's order (spins opposed in all of the Ti1–Ti2 pairs at 4.57 Å)", "energy_meV_per_magnetic_atom": -42}, {"order": "spins opposed in all of the Ti1–Ti3 pairs at 2.73 Å, none of the Ti2–Ti3 pairs at 2.91 Å and all of the Ti1–Ti2 pairs at 4.57 Å (0.3 to 0.7 μB on Ti)", "energy_meV_per_magnetic_atom": -13.2}, {"order": "spins opposed in none of the Ti1–Ti3 pairs at 2.73 Å, all of the Ti2–Ti3 pairs at 2.91 Å and all of the Ti1–Ti2 pairs at 4.57 Å (0.2 to 1.0 μB on Ti)", "energy_meV_per_magnetic_atom": -7.6}, {"order": "parallel spins", "energy_meV_per_magnetic_atom": 0}]}, "ground_state": {"method": "r²SCAN", "program": "dft", "energy_above_hull_meV_per_atom": 9}, "notes_on_the_results": {"notes": ["By their coarse meshes of k-points, the list's energies can be several meV off.", "The crystal's relaxation moved far from the starting structure.", "The crystal lies 9 meV per atom above another structure of this formula, one from OQMD in space group Pm-3.", "Spins are parallel out to 3.56 Å, and opposed in all of the Ti1–Ti2 pairs at 4.57 Å and in none of the Ti1–Ti1 pairs at 4.77 Å. The spins form alternating (010) layers, 3.1 Å apart.", "This is the lowest state found from 25 collinear starts. The list's distances and energies, per magnetic atom, are from rougher runs with fewer k-points, on one structure close to the final one. With the two compared states relaxed and with the full k-points, this state lies 27 meV per magnetic atom below the state that parallel spins led to. Some spins of a parallel start turned over by themselves, so there is no relaxed parallel state to compare with. The atoms that count as magnetic here are 1/3 of the Ti."]}}